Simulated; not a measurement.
{"formula": "BaCuAs", "space_group": "I4_1md", "property": "relaxed structure and formation energy", "method": {"name": "r²SCAN+rVV10", "program": "dft"}, "notes": ["A learned potential took the relaxation's first steps, and DFT finished it. No distortion of lower symmetry was looked for, except any that an order of spins or orbitals brings, so the crystal may be unstable against one.", "The hull is built from a list of measured and predicted phases of these elements, in the same method. Most of those were relaxed by a learned potential and then loosely by DFT, which in a few left the potential's cell as it was.", "In our tests the cohesive energies of 22 transition metals missed by 0.4 eV per atom on average, and a compound carries its elements' errors in proportion.", "The formation energy is relative to bcc Ba, fcc Cu and grey As."], "caution": "Some of these results are doubtful; see the notes after them.", "structure": {"cell": {"a": 4.437, "c": 14.918}, "sites": [["Ba", "4a", 0, 0, 0], ["Cu", "4a", 0, 0, 0.4145], ["As", "4a", 0, 0, 0.582]], "relaxed_in": "r²SCAN+rVV10", "before_relaxation": {"source": "a calculated one from the Alexandria database", "space_group": "I4_1md", "cell": {"a": 4.502, "c": 15.123}, "sites": [["Ba", "4a", 0, 0, 0], ["Cu", "4a", 0, 0, 0.4148], ["As", "4a", 0, 0, 0.582]]}}, "values": {"formation_energy_eV_per_atom": -0.87, "energy_above_hull_meV_per_atom": 42, "cohesive_energy_eV_per_atom": 4.01, "band_gap_eV": 0.23, "gap_is_direct": false, "least_direct_gap_eV": 0.27, "density_g_per_cm3": 6.24, "volume_Å3_per_atom": 24.47, "magnetic_order": "none", "dimensions_of_bonding": 3, "is_polar": true, "nearest_neighbours_Å": {"Cu–As": 2.5, "Ba–Cu": 3.31}, "neighbours": {"Ba": "6 Cu (2 at 3.31 and 4 at 3.39 Å) and 6 As (2 at 3.35 and 4 at 3.37 Å) [BaAs₆ trigonal prism]", "Cu": "3 As (1 at 2.50 and 2 at 2.54 Å) and 6 Ba (2 at 3.31 and 4 at 3.39 Å) [CuAs₃ trigonal plane]", "As": "3 Cu (1 at 2.50 and 2 at 2.54 Å) and 6 Ba (2 at 3.35 and 4 at 3.37 Å)"}, "lowest_mixture_of_other_formulas": [{"formula": "Ba5As4", "space_group": "Cmce", "share_of_atoms": 0.375, "formation_energy_eV_per_atom": -1.375, "structure_is_by_analogy": true}, {"formula": "Cu", "share_of_atoms": 0.333}, {"formula": "Ba3As4", "space_group": "Fdd2", "share_of_atoms": 0.292, "formation_energy_eV_per_atom": -1.213, "structure_is_by_analogy": true}], "energy_above_that_mixture_meV_per_atom": -1}, "notes_on_the_results": {"notes": ["With a gap as narrow as this crystal's, r²SCAN+rVV10 can put the wrong valley lowest, as it does in Ge.", "Through its 6 As, Ba shares faces with 2 Ba, edges with 6 Ba and 6 Cu, and corners with 12 Ba (Ba–As–Ba 135 to 137°) and 6 Cu. Through its 3 As, Cu shares edges with 6 Ba, and corners with 6 Ba and 6 Cu (Cu–As–Cu 119 to 122°).", "The crystal lies 42 meV per atom above another structure of this formula, one from the Materials Project in space group P6_3/mmc. That structure has a formation energy of −0.912 eV per atom and 24.7 Å³ per atom, and is listed with 6 atoms in its primitive cell. On its own mesh of k-points, that structure's gap is zero in r²SCAN+rVV10. The Materials Project or the COD lists a sample in that space group.", "No moments survive from a start with parallel spins.", "The band gap is indirect, from a point near k = (0.13, 0, 0) to Γ. At their nearest, the two edges' k-points lie 0.19 Å⁻¹ apart. The least direct gap lies at Γ. Here k is in the reciprocal axes of the conventional cell.", "In r²SCAN+rVV10, a gap as narrow as this crystal's is often half the real one, or less."], "on_the_method": {"known_error": "On compounds with a large volume per atom in our tests, it missed measured formation enthalpies by 0.06 eV per atom and volumes by 1.7% on average. Its competing phases and elements may have used any of our builds. Put on one zero, their energies agreed within 0.13 meV per atom in nine of ten, but about one magnetic run in fifty ended in another state."}}, "run_times": {"relaxation_and_ground_state": ["The learned potential PET-MAD, first guess at the structure, which DFT may not use (6 atoms): 13 s on 4 vCPUs (Intel Xeon).", "r²SCAN+rVV10 single point, 5 runs (6 atoms): from 6 s (75 k-points, spin-polarised) to 10 s (72 k-points, spin-polarised, light settings) on 4 vCPUs, summing to 41 s.", "r²SCAN+rVV10 relaxation (6 atoms, 147 k-points, 5 steps): 9 s on 4 vCPUs (AMD EPYC).", "r²SCAN+rVV10 single point with band energies, 2 runs (6 atoms, 147 k-points): 18 s (bands at 26 k-points) and 19 s (bands at 88 k-points) on 4 vCPUs (Intel Xeon).", "Together these used 6.7 vCPU-minutes."]}}